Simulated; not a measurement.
{"material": "amorphous SiO₂/largely crystalline HfO₂ with an oxide layer of 75% Ba and 25% Lu", "family": "dipole layers between amorphous silica and largely crystalline hafnia", "design": {"dopant": "Ba", "codopant": "Lu", "share": 25}, "added_cations_1e14_per_cm2": {"Ba": 5.44, "Lu": 1.81}, "method": "Learned potentials made this structure. NEP89 quenched the two films, and PET-MAD relaxed them, and then, with every mass set to 25 u, melted the middle of the stack at 5000 K, held it at 3200 K for 4.5 ps, cooled it to 1400 K in 9 ps and then to 100 K, and relaxed it. r²SCAN at 500 eV (PAW, Γ point, dipole correction) then relaxed it for up to 12 steps, towards 0.12 eV/Å. Atoms tagged 0 stayed where the potentials put them, and those tagged 2 moved as one body. The undoped stacks' and crystalline oxides' values were calculated beforehand in the DFT code, with the same PAW files. A threshold shift is the vacuum step of a blank, which is the same stack with a layer of HfO₂, less this stack's.", "check_against_measurements": "This method missed its check: for six elements, differences between mean shifts were 0.32 V off, where 0.25 was allowed and predicting no change gives 0.44. That supports a large change's direction, and not its size. The other quantities are unchecked. No measured shift was compared for Ba. No measured shift was compared for Lu.", "limits": "There is no silicon channel, gate metal or fixed charge, and the layer was put at the interface by hand. The potentials have no explicit long-range electrostatics. PET-MAD's energies favour large dipoles more than r²SCAN's do, so it probably exaggerates differences between layers. The slab's free faces can set its gap. The melt's height is fixed by an assumed volume for each oxide, which the added thickness mostly repeats.", "note": "This is one small glass. Its step scatters from glass to glass by 0.6 to 1.2 V, depending on the layer, so only the mean of many is a prediction. A state's shares are as the DFT code divides it among the atoms, and another division would give other shares.", "zero_of_the_shifts": "The blank only adds HfO₂ to HfO₂, which should shift nothing, yet its vacuum step lies 0.26 ± 0.05 V from that of the stack with no layer, for an unknown cause. So the zero of these shifts is unsure by about that much, and those from the blank were mostly more negative than the measured ones.", "threshold_shift_of_all_cells_V": {"mean": -1.091, "standard_error": 0.083, "cells": 128, "mean_from_the_stack_with_no_layer": -0.827}, "r2SCAN": {"vacuum_step_hafnia_less_silica_eV": -0.976, "slab_gap_eV": 3.877, "highest_filled_state_shares": {"O": 0.93, "Si": 0.0, "Hf": 0.03, "Ba": 0.03, "Lu": 0.0}, "lowest_empty_state_shares": {"O": 0.41, "Si": 0.0, "Hf": 0.59, "Ba": 0.0, "Lu": 0.0}, "threshold_shift_V": -0.878, "largest_force_left_eV_per_angstrom": 0.08, "dopants": {"Ba": {"effective_coordination_number": 6.58, "oxygen_bond_angstrom": 2.781, "share_of_its_oxygens_on_Si": 0.67, "share_of_its_oxygens_on_Hf": 0.45}, "Lu": {"effective_coordination_number": 5.44, "oxygen_bond_angstrom": 2.171, "share_of_its_oxygens_on_Si": 0.58, "share_of_its_oxygens_on_Hf": 0.67}}, "Si_O_Si_bridges": 43, "oxygens_on_one_Si": 12, "O_O_bonds": 0}, "structure_from_the_learned_potentials": {"cell_angstrom": [10.5, 10.5, 29.0], "elements": "O O O O O O O O O O Si O O Si O Si O Si Si Si O O Si O Si Si O O O O O O O O O Si Si Si Si O O O O Si Si Si Si O O O O O O Si O Si Si Si O Si Si O O O Si O O O O O O O Hf O O Hf O O O Hf Hf O Hf O Hf Hf Hf Hf O Hf O O Hf O O O Hf Hf Hf O O O O O O O O O O O O Hf Hf O Hf Hf O O O Hf O O Hf O O O O O Hf O O O O O O Hf O O Hf O O O O Hf O O O O Ba Ba Lu O Ba O O Ba Ba Ba Lu O O", "tags": "00000010100110011001011100111000000101111111001101010010101110101011111111121122221111221121212211222221111222121122121111112121212212212211222211111111111111111", "positions_angstrom": [[5.554, 1.892, 5.99], [6.562, 4.452, 5.481], [10.26, 9.547, 7.427], [0.335, 1.472, 8.546], [4.855, 10.169, 7.354], [3.696, 0.195, 5.013], [9.591, 4.18, 11.475], [0.95, 10.071, 5.1], [1.462, 8.208, 11.934], [6.982, 8.707, 7.455], [5.445, 3.518, 6.284], [3.709, 6.254, 13.234], [4.231, 9.102, 16.33], [2.313, 3.588, 5.917], [0.058, 5.784, 7.693], [4.295, 6.499, 9.421], [3.663, 3.856, 11.899], [0.138, 5.9, 6.078], [1.889, 1.726, 8.15], [4.839, 7.273, 12.526], [4.656, 7.613, 8.259], [2.795, 5.975, 8.83], [3.782, 4.625, 13.27], [8.003, 4.417, 9.764], [2.177, 0.62, 5.474], [10.296, 10.442, 8.756], [7.66, 5.462, 14.383], [1.92, 0.327, 12.217], [7.341, 10.181, 11.626], [8.821, 9.131, 5.396], [3.919, 3.954, 5.826], [5.776, 3.847, 7.874], [0.394, 7.495, 5.728], [2.238, 0.575, 7.082], [6.264, 9.827, 5.214], [5.713, 10.033, 11.259], [7.304, 8.705, 5.842], [5.487, 9.017, 15.294], [1.176, 5.684, 8.995], [1.139, 5.502, 12.207], [8.889, 10.426, 9.576], [6.299, 6.417, 12.257], [4.14, 6.997, 10.921], [0.686, 4.127, 11.402], [7.601, 5.665, 5.924], [6.919, 4.729, 8.678], [8.317, 0.763, 10.887], [5.315, 7.748, 14.24], [7.612, 5.646, 7.546], [5.768, 5.687, 9.443], [9.173, 5.46, 5.477], [10.062, 10.097, 12.223], [2.057, 3.175, 7.465], [10.387, 9.056, 5.884], [0.814, 9.762, 9.873], [5.102, 0.3, 5.87], [6.733, 5.106, 13.142], [5.566, 8.991, 8.22], [1.095, 4.281, 9.821], [0.982, 9.712, 11.513], [8.248, 3.338, 11.085], [7.103, 7.134, 5.387], [5.373, 4.423, 13.818], [1.957, 2.213, 5.051], [0.521, 6.918, 11.646], [1.336, 4.87, 5.567], [5.908, 9.437, 9.718], [9.545, 7.146, 12.203], [7.602, 2.068, 10.193], [0.432, 6.772, 9.988], [2.848, 1.635, 9.388], [5.023, 0.915, 11.467], [4.775, 2.832, 18.427], [1.328, 6.626, 20.241], [8.388, 6.958, 20.345], [1.36, 7.125, 22.454], [3.57, 4.29, 19.076], [8.719, 4.353, 19.73], [8.359, 5.76, 23.93], [10.11, 4.46, 23.559], [4.862, 1.876, 22.457], [4.862, 5.757, 23.926], [9.976, 5.913, 19.783], [8.311, 1.381, 20.252], [10.127, 2.112, 16.128], [0.208, 1.369, 13.316], [6.608, 9.709, 23.556], [6.612, 4.464, 23.557], [3.41, 7.066, 18.057], [6.404, 0.288, 19.857], [6.608, 8.237, 22.164], [3.15, 1.602, 17.984], [1.359, 1.875, 22.458], [1.53, 1.334, 15.127], [1.358, 8.565, 23.979], [8.357, 0.507, 23.934], [2.667, 2.721, 16.015], [10.274, 0.346, 19.727], [10.107, 9.711, 23.557], [3.11, 2.986, 22.173], [10.11, 2.987, 22.171], [8.356, 8.566, 23.976], [4.863, 3.317, 23.983], [9.565, 8.146, 15.994], [1.574, 9.858, 19.313], [5.024, 6.767, 20.283], [4.652, 3.184, 16.471], [4.856, 0.507, 23.929], [10.11, 8.236, 22.167], [3.109, 8.238, 22.167], [6.692, 8.436, 16.323], [8.359, 7.125, 22.452], [3.201, 6.053, 19.707], [7.073, 9.261, 18.901], [4.858, 7.125, 22.452], [3.111, 4.46, 23.559], [1.304, 1.679, 20.387], [1.36, 5.756, 23.927], [6.787, 6.709, 18.16], [6.805, 5.694, 19.825], [1.189, 2.754, 12.042], [6.498, 1.539, 18.266], [8.451, 8.084, 17.622], [8.432, 3.116, 16.645], [8.36, 3.318, 23.984], [9.717, 6.444, 17.951], [10.107, 5.708, 21.971], [6.043, 10.335, 14.592], [8.36, 1.874, 22.459], [4.812, 1.79, 20.313], [1.359, 3.314, 23.987], [3.102, 0.459, 21.972], [9.884, 1.574, 18.169], [3.11, 5.71, 21.973], [10.105, 0.458, 21.974], [2.969, 0.639, 19.784], [4.859, 8.565, 23.98], [6.607, 0.459, 21.973], [8.145, 2.753, 18.586], [4.581, 9.834, 19.573], [1.356, 0.506, 23.931], [6.611, 5.709, 21.969], [6.612, 2.987, 22.17], [3.108, 9.712, 23.557], [9.666, 9.291, 18.659], [1.05, 3.52, 16.696], [2.886, 4.057, 14.509], [6.394, 4.051, 18.79], [1.493, 8.804, 17.023], [8.328, 8.824, 13.936], [3.205, 1.899, 11.343], [8.996, 1.805, 11.994], [8.094, 7.375, 10.134], [10.054, 3.046, 14.313], [5.116, 8.851, 12.132], [10.133, 5.46, 15.043], [6.936, 2.09, 14.549], [5.398, 5.745, 16.084], [5.189, 8.363, 18.161], [9.472, 0.639, 14.868], [7.189, 3.833, 12.228]]}, "structure_after_r2SCAN": {"cell_angstrom": [10.5, 10.5, 29.0], "elements": "O O O O O O O O O O Si O O Si O Si O Si Si Si O O Si O Si Si O O O O O O O O O Si Si Si Si O O O O Si Si Si Si O O O O O O Si O Si Si Si O Si Si O O O Si O O O O O O O Hf O O Hf O O O Hf Hf O Hf O Hf Hf Hf Hf O Hf O O Hf O O O Hf Hf Hf O O O O O O O O O O O O Hf Hf O Hf Hf O O O Hf O O Hf O O O O O Hf O O O O O O Hf O O Hf O O O O Hf O O O O Ba Ba Lu O Ba O O Ba Ba Ba Lu O O", "tags": "00000010100110011001011100111000000101111111001101010010101110101011111111121122221111221121212211222221111222121122121111112121212212212211222211111111111111111", "positions_angstrom": [[5.554, 1.892, 5.99], [6.562, 4.452, 5.481], [10.26, 9.547, 7.427], [0.335, 1.472, 8.546], [4.855, 10.169, 7.354], [3.696, 0.195, 5.013], [9.598, 4.156, 11.447], [0.95, 10.071, 5.1], [1.459, 8.19, 11.922], [6.982, 8.707, 7.455], [5.445, 3.518, 6.284], [3.703, 6.244, 13.195], [4.29, 8.964, 16.291], [2.313, 3.588, 5.917], [0.058, 5.784, 7.693], [4.299, 6.486, 9.406], [3.63, 3.904, 11.78], [0.138, 5.9, 6.078], [1.889, 1.726, 8.15], [4.855, 7.252, 12.485], [4.656, 7.613, 8.259], [2.807, 5.961, 8.804], [3.772, 4.616, 13.18], [8.028, 4.376, 9.719], [2.177, 0.62, 5.474], [10.296, 10.442, 8.756], [7.637, 5.37, 14.312], [1.938, 0.287, 12.152], [7.345, 10.167, 11.613], [8.821, 9.131, 5.396], [3.919, 3.954, 5.826], [5.776, 3.847, 7.874], [0.394, 7.495, 5.728], [2.238, 0.575, 7.082], [6.264, 9.827, 5.214], [5.717, 10.031, 11.261], [7.304, 8.705, 5.842], [5.534, 8.928, 15.242], [1.187, 5.684, 8.971], [1.131, 5.487, 12.181], [8.889, 10.388, 9.553], [6.311, 6.394, 12.185], [4.134, 6.991, 10.9], [0.69, 4.117, 11.362], [7.601, 5.665, 5.924], [6.919, 4.729, 8.678], [8.332, 0.73, 10.861], [5.35, 7.684, 14.17], [7.612, 5.646, 7.546], [5.78, 5.688, 9.441], [9.173, 5.46, 5.477], [10.053, 10.092, 12.082], [2.057, 3.175, 7.465], [10.387, 9.056, 5.884], [0.852, 9.735, 9.812], [5.102, 0.3, 5.87], [6.73, 5.063, 13.045], [5.566, 8.991, 8.22], [1.088, 4.28, 9.785], [1.0, 9.68, 11.443], [8.272, 3.296, 11.032], [7.103, 7.134, 5.387], [5.36, 4.377, 13.684], [1.957, 2.213, 5.051], [0.522, 6.902, 11.616], [1.336, 4.87, 5.567], [5.903, 9.466, 9.709], [9.538, 7.133, 12.147], [7.626, 2.023, 10.135], [0.459, 6.776, 9.964], [2.876, 1.607, 9.362], [5.045, 0.922, 11.508], [4.908, 2.593, 18.212], [1.462, 6.391, 20.053], [8.531, 6.725, 20.152], [1.486, 6.872, 22.26], [3.677, 4.047, 18.839], [8.832, 4.144, 19.538], [8.486, 5.506, 23.736], [10.236, 4.207, 23.365], [4.988, 1.622, 22.263], [4.988, 5.503, 23.732], [10.114, 5.675, 19.586], [8.421, 1.161, 20.084], [10.202, 2.01, 16.008], [0.232, 1.325, 13.215], [6.734, 9.455, 23.362], [6.739, 4.21, 23.363], [3.522, 6.797, 17.878], [6.514, 0.07, 19.68], [6.735, 7.983, 21.97], [3.244, 1.418, 17.79], [1.485, 1.621, 22.264], [1.601, 1.275, 14.97], [1.485, 8.312, 23.785], [8.484, 0.254, 23.74], [2.733, 2.604, 15.901], [10.389, 0.151, 19.543], [10.234, 9.457, 23.363], [3.237, 2.732, 21.979], [10.236, 2.733, 21.977], [8.483, 8.312, 23.782], [4.99, 3.063, 23.79], [9.616, 7.992, 15.846], [1.684, 9.66, 19.113], [5.146, 6.526, 20.082], [4.783, 2.985, 16.264], [4.983, 0.253, 23.735], [10.236, 7.982, 21.973], [3.236, 7.984, 21.973], [6.757, 8.326, 16.231], [8.486, 6.871, 22.258], [3.326, 5.786, 19.527], [7.178, 9.006, 18.814], [4.985, 6.871, 22.258], [3.237, 4.207, 23.365], [1.427, 1.47, 20.197], [1.487, 5.502, 23.734], [6.917, 6.466, 17.968], [6.944, 5.472, 19.638], [1.203, 2.734, 11.968], [6.616, 1.298, 18.07], [8.534, 7.898, 17.484], [8.504, 2.986, 16.529], [8.487, 3.064, 23.79], [9.847, 6.264, 17.776], [10.233, 5.454, 21.778], [6.061, 10.264, 14.556], [8.486, 1.62, 22.265], [4.922, 1.577, 20.116], [1.486, 3.06, 23.793], [3.229, 0.205, 21.779], [9.981, 1.401, 18.016], [3.236, 5.456, 21.779], [10.232, 0.204, 21.78], [3.081, 0.432, 19.58], [4.986, 8.311, 23.786], [6.733, 0.205, 21.779], [8.231, 2.54, 18.439], [4.684, 9.622, 19.419], [1.483, 0.252, 23.737], [6.738, 5.455, 21.775], [6.739, 2.734, 21.976], [3.235, 9.458, 23.363], [9.773, 9.103, 18.484], [1.136, 3.398, 16.622], [2.923, 4.001, 14.429], [6.491, 3.807, 18.669], [1.584, 8.498, 16.878], [8.353, 8.8, 13.866], [3.212, 1.898, 11.315], [8.998, 1.798, 11.946], [8.106, 7.396, 10.082], [10.1, 2.983, 14.223], [5.102, 8.84, 12.099], [10.109, 5.378, 14.981], [6.916, 2.05, 14.466], [5.391, 5.604, 15.968], [5.286, 8.126, 18.06], [9.539, 0.553, 14.752], [7.186, 3.793, 12.141]]}, "run_times": ["melt and quench of 2 cells with the learned potential PET-MAD, 64 runs (161 atoms): 1,954 to 5,116 s each on 4 vCPUs (AMD EPYC, Intel Xeon).", "r²SCAN relaxation, 128 runs (161 atoms): 110 to 1,022 s each on 16 vCPUs (AMD EPYC, Intel Xeon).", "HSE06 single point, 4 runs (161 atoms): 421 to 685 s each on 16 vCPUs (AMD EPYC, Intel Xeon)."]}